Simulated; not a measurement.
{"formula": "Li3NbO4", "space_group": "I-43m", "property": "surface energy and band edges", "of": {"face": "(3 1 0)", "termination": "LiO (out of Li3NbO4), with half a plane of Li4O4 at 0.57 Å, Li2NbO3 (out of Li3NbO4) at 1.30 Å and Li2NbO3 at 1.88 Å beneath it as cut"}, "method": {"name": "r²SCAN on a slab, with HSE06 for the band edges that are marked so", "program": "dft", "known_error": "In our tests on ten faces, ionisation energies were on average 0.4 eV off in HSE06 and 0.8 in r²SCAN, and up to 1.1 and 1.7 too low (MgO), and seven faces' affinities 0.3 and 0.4 eV off on average, and up to 0.9 and 1.2; the surface energy is untested."}, "notes": ["The band edges are the crystal's own, and leave out the face's states in the gap.", "The cut isn't flat, but goes round some atoms.", "The cut breaks 28.7 Li–O (2.04 to 2.36 Å) and 3.6 Nb–O (2.16 Å) bonds per nm², for the two new faces together.", "The slab is bare and stoichiometric. A learned potential (PET-OMat) chose its cut and starting positions, from which r²SCAN relaxed it, with its middle held. A reconstruction may have been missed.", "The remaining notes are on the crystal's structure and ground state.", "In a wide-gap oxide of Ti, V, Nb, Ta, Mo or W, the gap in r²SCAN is typically 0 to 15% below the measured edge of absorption, by our tests."], "caution": "Some of these results are doubtful; see the notes after them.", "structure": {"cell": {"a": 8.397}, "sites": [["Li", "24g", 0.121, 0.121, 0.3938], ["Nb", "8c", 0.3594, 0.3594, 0.3594], ["O", "8c", 0.1134, 0.1134, 0.1134], ["O", "24g", 0.1229, 0.1229, 0.6373]], "relaxed_in": "r²SCAN", "starting_structure": "a measured one from the Crystallography Open Database", "slab": {"atoms": 192, "thickness_A": 15.9, "surface_cell": {"a": 8.4, "b": 13.93, "gamma": 107.5}}}, "values": {"surface_energy_J_per_m2": 0.84, "ionisation_energy_eV": 6.56, "electron_affinity_eV": 2.08, "ionisation_energy_hse06_eV": 7.29, "electron_affinity_hse06_eV": 1.77, "gap_at_face_eV": 4.3, "filled_surface_states_above_valence_top_eV": 0.18, "tensile_surface_stress_averaged_over_directions_N_per_m": 0.8, "outer_atoms_move_out_from_slab_middle_A": {"O": 0.0, "Li": -0.23}}, "ground_state": {"method": "r²SCAN", "program": "dft", "energy_above_hull_meV_per_atom": 0, "magnetic_order": "none"}, "notes_on_the_results": {"notes": ["The surface stress isn't converged with thickness: a thinner slab gives 0.6 N/m."]}, "run_times": {"this_property": ["The learned potential PET-OMat, first guess at the structure, which DFT may not use (32 atoms): 11 s on 4 vCPUs (AMD EPYC).", "The learned potential PET-OMat, screening and relaxations of candidate slabs, 4 runs: from 2.0 min (at most 128 atoms, 1 face) to 5.0 min (at most 200 atoms, 4 faces) on 16 vCPUs, summing to 14 min.", "r²SCAN relaxation in a fixed cell, 6 runs (cell with vacuum): from 99 s (96 atoms, 4 k-points, 5 steps) to 33 min (192 atoms, 4 k-points, 9 steps) on 16 vCPUs, summing to 55 min.", "r²SCAN single point, 7 runs (cell with vacuum): from 20 s (64 atoms, 9 k-points) to 9.6 min (192 atoms, 9 k-points) on 16 vCPUs, summing to 17 min.", "r²SCAN single point, 5 runs: from 11 s (32 atoms, 54 k-points) to 61 s (96 atoms, 4 k-points, cell with vacuum) on 4 vCPUs (AMD EPYC), summing to 2.5 min.", "r²SCAN single point with band energies, 3 runs (9 k-points, cell with vacuum): from 3.8 min (96 atoms, bands at 13 k-points) to 50 min (192 atoms, bands at 15 k-points) on 16 vCPUs, summing to 61 min.", "r²SCAN single point with band energies (32 atoms, 3×3×3 k-mesh, bands at 1 k-point): 8 s on 4 vCPUs (AMD EPYC).", "HSE06 single point, 4 runs: from 23 s (32 atoms, 3×3×3 k-mesh) to 47 min (128 atoms, 2 k-points, cell with vacuum) on 16 vCPUs, summing to 59 min.", "Together these used 55 vCPU-hours.", "These runs were for 3 cuts of its faces together."]}}